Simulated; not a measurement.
{"what": "the F 1s, Si 2p and O 1s XPS lines at a defect", "defect": "a dangling bond on Si, backed by two Si and one O", "passivant": "F", "place": "0.6 Å into the Si from interface 1, the upper (001) face of Si under Al₂O₃", "stack": "Al₂O₃ on Si(001)", "series": ["XPS lines: one dangling bond's passivants (at H114, a dangling bond on Si, backed by two Si and one O) in a stack of Al₂O₃ on Si(001), by the passivant"], "model": "The clean cell has 255 atoms and is 10.9 × 10.9 Å in the plane. It repeats 17 Å of Si and 15 Å of amorphous Al₂O₃, with no vacuum. The cell is a periodic stack of 17 Å of Si(001), at its own r²SCAN lattice in the plane, and 15 Å of amorphous Al₂O₃, of about 3.2 g/cm³. The channel's two faces have 24 Si–O and 4 Si–H bonds, and 2 Si–Si between their own atoms. The film has just enough oxygen to close every shell. The learned potentials NEP89 and PET-MAD melted the film and cooled it over about 110 ps, with restraints that kept the faces' chosen bonds, the layers and a small dipole, and kept it from crystallising. It was chosen from several such quenches for a clean gap and a weak field in the channel, in r²SCAN. r²SCAN made and undid 12 defects in it, to let it settle, and relaxed its atoms and its period. A real interface has many local structures, and this is only one model. The disorder of so small a cell leaves a built-in field of about 0.7 V/nm in the film, in HSE06, which shifts its levels with depth.", "method": "XPS binding energies by ΔSCF in VASP 6.6.1, with plane waves to 420 eV and PAW potentials, in the screened hybrid HSE06, the meta-GGA r²SCAN and the GGA PBEsol, each self-consistent. A binding energy is the total energy with one core electron taken from one atom, less the ground state's, with the atoms held. The valence electrons relax about the hole. The hole is spherical and has no spin, and the other core electrons are frozen, so there are no multiplets, spin–orbit splittings, satellites or widths. The structures were relaxed beforehand in our DFT code's HSE06. The runs have the one k-point (¼, ¼, ¼). The electron leaves the cell, and the hole's periodic images are removed by this study's own solution of Komsa and Pasquarello's model, with the layers' calculated optical permittivities. That leaves a lone hole at its nearest interface, with the thick layer on each side going on for ever, and with any layer of under 8.5 Å between them as it is. No layer has free carriers. The defect has the lowest form that a search found near its site, from starts that were built by rule or proposed by learned potentials. It's named as it was built, and its bonds show what it became. Only a few of the added and near atoms have a hole. Most near ones were picked for a bond to an added atom or for the largest change of their potential in our DFT code, so they aren't typical. Each charge has the spin that a search for lower electronic states found in our DFT code, and keeps it with the hole. Of the charges that stayed at the defect, those given are up to three that HSE06 has lowest as the Fermi level crosses the gap of Si, with the one at its top, and the neutral one of a bare O vacancy. None under −4 was tried, and those over +4 only for some impurities and added protons. The defect's own images are removed by that model too, with static permittivities, and its cell is lined up with the clean stack at the far atoms. The PAW files are Al_GW, F, H, O and Si_GW. VASP's warning from BRMIX comes once, as a charged cell's run starts from neutral atoms' densities, and is harmless there. Where mixing didn't settle, a run went on by direct minimisation, and any error from FEXCP is that first try's.", "known_errors": "Against measurements, this study's HSE06 values (r²SCAN's at metals) were off on average by 0.32 eV (28.4%) in 55 shifts of atoms at interfaces or defects (with the right sign in 50 of the 51 of 0.3 eV or more), 0.33 eV (12.1%) in 16 shifts between layers (with the right sign in 16 of the 16 of 0.3 eV or more) and 0.42 eV (42% of a typical shift of 1 eV) in 38 lines counted from another element's or from a metal's Fermi level. Our marks are 25% with nine right signs in ten for each of the first two groups, and 0.5 eV for the third. By those, the first misses. Without GeO₂'s values, whose miss led us to change Ge's PAW file, the first group was 0.29 eV (26.6%) off, and the first misses. 49 more measured values have no calculated one. A measured peak's assignment to a bonding is itself often inferred, and some were measured on another shell, as Ga's and Ge's 3d. Of the shifts in the first two groups, Si's 36 were 0.20 eV (10.8%) off; O's 12 were 0.50 eV (32.1%) off. As a test of the frozen core, HSE06's shifts between gas molecules were set against all-electron ΔSCF in PySCF: F 1s was, on average over 9 shifts, 0.05 eV (3%) off, mostly too large; Si 2p was, on average over 5 shifts, 0.26 eV (12%) too large; O 1s was, on average over 15 shifts, 0.02 eV (1%) off. In r²SCAN, a cell of twice the area moved six shifts in three clean stacks by up to 0.04 eV (4% of a shift of 1 eV), and a 4 × 4 mesh of k-points by up to 0.01. A shift between two layers includes this model's interface dipole. Its error can only be judged from the band offsets, which have the functional's own error too. In our DFT code's HSE06 its barrier for holes from Si into amorphous Al₂O₃, as a mean over its interfaces, is 0.44 eV (14%) under the median of 4 laboratories' measurements, which span 0.8 eV. Over this study's defects the size checks average 0.02, 0.03 and 0.07 eV at charges 0, ±1 and ±2 (about 9, 3 and 6% of the initial-state changes), though far-reaching forms have none. At ±3 and ±4, where few have one, the correction for the defect's images averages 0.4 eV (25%). No higher charge has one, so those are the least sure. ", "conventions": "A shift is positive where the binding energy is higher, and counts from a layer's mean line in the clean stack: Si 2p from that of the Si and O 1s from that of the amorphous Al₂O₃. A mean line is that of the layer's regular inner atoms, with their mean initial state and the mean screening of up to three of them. A shift's initial-state part is that of the core's Kohn–Sham level in the ground state, and its final-state part is the rest, which comes from how the hole is screened. Each binding energy is calculated as a difference from the same line in a gas, and put on an absolute scale by the measured F 1s at 694.23 eV in HF (as given in Huang, J. Chem. Theory Comput., 20, 7990, 2024), Si 2p at 107.3 eV in SiH₄ (as given in Ozaki, arXiv:1607.05544, 2016) and O 1s at 539.9 eV in H₂O (as given in Huang, J. Chem. Theory Comput., 20, 7990, 2024). A shift uses no measured value. The valence edge of Si is its bulk's, at the layer's middle in the clean stack, in each functional's own bands, and a crystal's includes spin–orbit coupling. Its distance from this cell's last filled level is our DFT code's, with r²SCAN's for PBEsol. A measurement from the Fermi level is higher by that level's height over the edge. An IAO charge is an atom's charge in our DFT code's intrinsic atomic orbitals, in HSE06, without the hole. Atoms keep their numbers in the clean stack. A depth counts from the plane that divides two layers, which an interface's own atoms can lie on either side of. Interface 1 is the upper (001) face of Si under Al₂O₃. Interface 2 is the lower (001) face of Si under Al₂O₃. Added atoms follow the last. A change is an atom's binding energy with the defect, less its own in the clean stack. Places in Å count from the defect's centre, with z across the layers.", "mean_lines_of_the_clean_stack": [{"line": "Si 2p", "layer": "Si", "inner_atoms": 72, "of_which_a_hole_counts_in_the_mean": 1, "shift_eV": "the zero", "Si 2p binding energy from the valence edge of Si, eV": {"HSE06": 99.17, "r²SCAN": 99.29, "PBEsol": 99.62}, "standard_deviation_of_their_initial_state_shifts_in_PBEsol_eV": 0.08, "slope_of_the_layer's_initial_state_shifts_along_z_in_PBEsol_eV_per_nm": 0.03, "part of the line that is screening by the other layers, in the continuum model, eV": 0.02}, {"line": "O 1s", "layer": "amorphous Al₂O₃", "inner_atoms": 62, "of_which_a_hole_counts_in_the_mean": 3, "shift_eV": "the zero", "O 1s binding energy from the valence edge of Si, eV": {"HSE06": 531.23, "r²SCAN": 531.54, "PBEsol": 531.76}, "standard_deviation_of_their_initial_state_shifts_in_PBEsol_eV": 0.49, "slope_of_the_layer's_initial_state_shifts_along_z_in_PBEsol_eV_per_nm": 0.68, "part of the line that is screening by the other layers, in the continuum model, eV": -0.12}], "the_same_atoms_in_the_clean_stack": [{"atom": "Si103", "place": "0.7 Å into the Si from interface 1", "bonds_angstrom": {"H114": 1.475, "O106": 1.661, "Si92": 2.33, "Si93": 2.333}, "iao_charge": 0.66, "Si 2p shift, eV": {"HSE06": 0.84, "r²SCAN": 0.89, "PBEsol": 0.74}, "parts_of_PBEsol's_shift_eV": {"initial_state": 0.2, "final_state": 0.54}}, {"atom": "O106", "place": "at interface 1", "bonds_angstrom": {"Si104": 1.656, "Si103": 1.661}, "bond_angles_degrees": [148], "iao_charge": -0.88, "O 1s shift, eV": {"HSE06": -0.44, "r²SCAN": -0.43, "PBEsol": -0.45}, "parts_of_PBEsol's_shift_eV": {"initial_state": 0.44, "final_state": -0.89}}], "with_the_defect": [{"charge": "0", "net_spin_moment_mu_B": 0, "Fermi levels at which our DFT code's HSE06 has it lowest of the charges that stayed at the defect, in eV over the valence edge of Si where that layer comes nearest, in a gap of 1.13 eV": [0.0, 1.13], "place": "0.2 Å into the Si from interface 1", "new_bonds_angstrom": {"Si103–F256": 1.6}, "atoms_with_a_hole": [{"atom": "F256", "which": "added", "place": "0.4 Å into the amorphous Al₂O₃ from interface 1", "bonds_angstrom": {"Si103": 1.601}, "iao_charge": -0.52, "F 1s binding energy from the valence edge of Si, eV": {"HSE06": 685.11, "r²SCAN": 685.47, "PBEsol": 685.54}}, {"atom": "Si103", "which": "bonded to the added F", "place": "0.8 Å into the Si from interface 1", "bonds_angstrom": {"F256": 1.601, "O106": 1.645, "Si92": 2.314, "Si93": 2.332}, "iao_charge": 1.11, "Si 2p shift, eV": {"HSE06": 1.84, "r²SCAN": 1.88, "PBEsol": 1.65}, "parts_of_PBEsol's_shift_eV": {"initial_state": 0.97, "final_state": 0.68}, "change_eV": {"HSE06": 1.0, "r²SCAN": 0.99, "PBEsol": 0.92}, "parts_of_PBEsol's_change_eV": {"initial_state": 0.77, "final_state": 0.15}}, {"atom": "O106", "which": "2.0 Å from the defect's centre", "place": "0.1 Å into the Si from interface 1", "bonds_angstrom": {"Si103": 1.645, "Si104": 1.67}, "bond_angles_degrees": [146], "iao_charge": -0.88, "O 1s shift, eV": {"HSE06": -0.22, "r²SCAN": -0.22, "PBEsol": -0.26}, "parts_of_PBEsol's_shift_eV": {"initial_state": 0.62, "final_state": -0.88}, "change_eV": {"HSE06": 0.22, "r²SCAN": 0.22, "PBEsol": 0.2}, "parts_of_PBEsol's_change_eV": {"initial_state": 0.19, "final_state": 0.01}}], "near_atoms_angstrom": {"F256": [-0.5, -0.26, 0.57], "Si103": [0.5, 0.26, -0.57], "O106": [1.64, 1.22, 0.14], "Si92": [-1.03, 1.34, -1.92], "Si93": [1.66, -1.5, -1.57], "O233": [0.35, -1.05, 2.81], "O225": [0.27, 1.89, 2.53], "Al170": [1.12, 0.45, 2.98], "O111": [-1.56, 3.01, 0.69], "Si100": [-2.49, 2.46, -0.49], "Si104": [2.79, 2.41, -0.08], "Al137": [-1.42, 2.55, 2.35], "O238": [-2.64, -1.05, 2.55], "O105": [-3.59, 1.34, 0.02], "Si84": [-2.36, -0.16, -3.11], "Al219": [-1.21, -1.3, 3.49], "Si85": [0.28, -2.82, -2.94], "Si87": [0.37, 2.78, -3.04], "Si88": [3.1, -0.11, -2.87]}, "PBEsol's initial-state changes of the near atoms' lines, with no hole, eV": {"Si103 2p": 0.77, "O106 1s": 0.19, "Si92 2p": -0.03, "Si93 2p": 0.03, "O233 1s": 0.04, "O225 1s": 0.02, "Al170 2p": -0.01, "O111 1s": 0.03, "Si100 2p": 0.04, "Si104 2p": 0.11, "Al137 2p": 0.01, "O238 1s": -0.04, "O105 1s": -0.01, "Si84 2p": 0.01, "Al219 2p": 0.07, "Si85 2p": 0.02, "Si87 2p": 0.0, "Si88 2p": 0.05}}], "agreement_of_the_functionals_on_the_changes": {"margin": 0.1, "all methods": {"on_each_atom's_sign": {"agree": 2, "disagree": 0}, "on_each_pair's_order": {"agree": 1, "disagree": 0}}, "r²SCAN against HSE06": {"on_each_atom's_sign": {"agree": 2, "disagree": 0}, "on_each_pair's_order": {"agree": 1, "disagree": 0}, "mean_difference": -0.005, "mean_absolute_difference_as_percent_of_the_mean_size": 0.8, "mean_absolute_difference_in_changes_between_atoms_as_percent_of_their_mean_size": 1.3}, "PBEsol against HSE06": {"on_each_atom's_sign": {"agree": 2, "disagree": 0}, "on_each_pair's_order": {"agree": 1, "disagree": 0}, "mean_difference": -0.05, "mean_absolute_difference_as_percent_of_the_mean_size": 8.2, "mean_absolute_difference_in_changes_between_atoms_as_percent_of_their_mean_size": 7.7}}, "median minutes for one hole on 32 CPUs, with each functional starting from the last one's orbitals": {"PBEsol": 3.4, "r²SCAN": 4.1, "HSE06": 18.8}, "run_times": ["single points of the ground state in VASP, in PBEsol, then r²SCAN, then HSE06, 2 runs (255 atoms): 1,375 to 2,116 s each on 32 vCPUs (AMD EPYC, Intel Xeon).", "single points with a core hole in VASP, in PBEsol, then r²SCAN, then HSE06, 9 runs (255 atoms): 1,284 to 1,938 s each on 32 vCPUs (AMD EPYC, Intel Xeon)."]}